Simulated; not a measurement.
{"formula": "CsCeCo2Br8", "space_group": "R-3", "property": "magnetic ground state among collinear orders", "method": {"name": "r²SCAN+U+rVV10 (U = 2.3 eV on Co)", "program": "dft", "known_error": "On oxides and halides with a U in our tests, it told rightly whether a magnet has a net moment or is an antiferromagnet in 158 of 184, missed measured ordered moments by 0.3 μB on average, and gave an order to 10 of 11 that really have none."}, "notes": ["The moments are spins alone, and a site's is that within a sphere whose radius is about 0.4 of its atom's shortest bond.", "A label such as Br1 counts that element's sites, in the structure's order.", "r²SCAN leaves the 4f electron of trivalent Ce at the Fermi level, which can make an insulator a metal. A partly filled 4f shell has several states in r²SCAN, and a calculation can end in one that is up to 0.1 eV per atom above the lowest.", "Beside the open 4f shell of trivalent Ce, Eu or Yb, the gap in r²SCAN+U+rVV10 usually opens at the 4f levels, and was 4 to 8 times too narrow in our tests on five oxides.", "The moment on Ce is the spin alone, without the orbital moment, which opposes the spin and is usually larger."], "caution": "Some of these results are doubtful; see the notes after them.", "values": {"magnetic_order": "ferromagnetic", "kind_of_order_is_decided_in_this_method": false, "net_moment_μB_per_formula_unit": 7.0, "magnetisation_T": 0.21, "site_moments_μB": {"Ce": 1.04, "Co": 2.57, "Br1": 0.06}, "list_of_orders": [{"order": "parallel spins", "energy_meV_per_magnetic_atom": 0}, {"order": "spins opposed in all of the Co–Co pairs at 6.16 Å and none at 6.40 Å", "energy_meV_per_magnetic_atom": 0.0}, {"order": "spins opposed in 1/3 of the Co–Co pairs at 6.16 Å and 1/3 at 6.40 Å", "energy_meV_per_magnetic_atom": 0.7}, {"order": "spins opposed in 1/3 of the Co–Co pairs at 6.16 Å and 2/3 at 6.40 Å", "energy_meV_per_magnetic_atom": 1.5}, {"order": "Ce opposed to Co", "energy_meV_per_magnetic_atom": 4.2}]}, "structure": {"cell": {"a": 6.833, "c": 29.304}, "sites": [["Cs", "3a", 0, 0, 0], ["Ce", "3b", 0, 0, 0.5], ["Co", "6c", 0, 0, 0.2527], ["Br", "6c", 0, 0, 0.3326], ["Br", "18f", 0.0123, 0.3544, 0.5576]], "relaxed_in": "r²SCAN+U+rVV10 (U = 2.3 eV on Co)", "starting_structure": "a calculated one from the Alexandria database"}, "ground_state": {"method": "r²SCAN+U+rVV10", "program": "dft", "energy_above_hull_meV_per_atom": 64}, "notes_on_the_results": {"notes": ["By their coarse meshes of k-points, the list's energies can be several meV off.", "The magnetic order is undecided, since the lowest states are too close to rank with confidence. One of them has opposed spins and no net moment, and the values are for another.", "This is the lowest state found from 18 collinear starts. The list's distances and energies, per Ce or Co atom, are from rougher runs with fewer k-points, on the structure relaxed from parallel spins. With the full k-points, and relaxed only where that promised a gain, the best other state lies within 0.1 meV per Ce or Co atom of it. The list leaves out further states, from +1.7 up.", "The electrons with a U may settle in several states, and this is the lowest that a search found in this cell."]}}